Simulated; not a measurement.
{"formula": "La3SbTe2", "space_group": "C2/c", "property": "Bader charges", "method": {"name": "r²SCAN+rVV10, with Bader's analysis of the density", "program": "our DFT code", "known_error": "In our tests on over 100 crystals, our DFT code's and VASP's mean charges of an element differed by 0.01 e in the median, and by about 0.3 e at most, in perchlorates, where our DFT code's match a calculation with all the electrons."}, "notes": ["A Bader charge is not an oxidation state: in a salt it's usually smaller, and in an alloy it also counts how the atoms share the space.", "Our own script averages the atoms' charges, and gives any maximum of the density on a bond between two like atoms of a non-metal or metalloid to those atoms.", "Electrons between the atoms, as in an electride, count as an atom's unless the density has a maximum there.", "The values leave out spin–orbit coupling."], "values": {"mean_charges_e": {"La": 1.53, "Sb": -1.74, "Te": -1.43}, "mean_basin_volumes_Å3": {"La": 24.7, "Sb": 44.3, "Te": 43.1}}, "structure": {"cell": {"a": 7.944, "b": 13.733, "c": 7.954, "beta": 109.42}, "sites": [["La", "4c", 0.25, 0.25, 0], ["La", "8f", 0.2424, 0.081, 0.4991], ["Sb", "4e", 0, 0.915, 0.25], ["Te", "4e", 0, 0.2517, 0.25], ["Te", "4e", 0, 0.5831, 0.25]], "relaxed_in": "r²SCAN+rVV10", "starting_structure": "a calculated one from the Alexandria database"}, "ground_state": {"method": "r²SCAN+rVV10", "program": "our DFT code", "energy_above_hull_meV_per_atom": 0, "magnetic_order": "none"}, "run_times": {"this_property": ["Our DFT code, r²SCAN+rVV10 single point with Bader charges (12 atoms, 240 k-points): 25 s on 16 vCPUs (AMD EPYC)."]}}